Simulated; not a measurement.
{"title": "GeH₄(g) → GeH₃* + H*, at the two atoms of one dimer (bare Ge and bare Ge) on Ge(001)-2×1", "sort": "dissociative adsorption", "process": "epitaxy on Ge from the vapour, or its doping, pretreatment or contamination", "equation": "GeH₄(g) → GeH₃* + H*", "surface": "Ge(001)-2×1: rows of dimers, eight to a cell. It is clean. The site is the two atoms of one dimer (Ge and Ge), which are bare. In the equation, * marks a group on the surface.", "molecules": ["germane"], "series": [{"series": "dissociative adsorption, as the crystal changes (reaction: GeH₄(g) → GeH₃* + H*; face: (001)-2×1; cover of the other sites: none; site: the two atoms of one dimer)", "what_changes": "the crystal", "here": "Ge, at the two atoms of one dimer (bare Ge and bare Ge)"}, {"series": "dissociative adsorption, as the reaction changes (crystal: Ge; face: (001)-2×1; cover of the other sites: none; at the two atoms of one dimer (bare Ge and bare Ge))", "what_changes": "the reaction", "here": "GeH₄(g) → GeH₃* + H*"}, {"series": "dissociative adsorption, as the crystal changes (reaction: GeH₄(g) → GeH₃* + H*; face: (001)-2×1; cover of the other sites: none; strain: that of growth on Ge; at the two atoms of one dimer (bare Ge and bare Ge))", "what_changes": "the crystal", "here": "Ge"}, {"series": "dissociative adsorption, as the face changes (reaction: GeH₄(g) → GeH₃* + H*; crystal: Ge; cover of the other sites: none)", "what_changes": "the face", "here": "(001)-2×1, at the two atoms of one dimer (bare Ge and bare Ge)"}, {"series": "dissociative adsorption, as the cover of the other sites changes (reaction: GeH₄(g) → GeH₃* + H*; crystal: Ge; face: (001)-2×1; at the two atoms of one dimer (bare Ge and bare Ge))", "what_changes": "the cover of the other sites", "here": "none"}, {"series": "dissociative adsorption, as the site changes (reaction: GeH₄(g) → GeH₃* + H*; crystal: Ge; face: (001)-2×1; cover of the other sites: none)", "what_changes": "the site", "here": "at the two atoms of one dimer (bare Ge and bare Ge)"}, {"series": "dissociative adsorption, as the site's atoms change (reaction: GeH₄(g) → GeH₃* + H*; crystal: Ge; face: (001)-2×1; cover of the other sites: none; site: the two atoms of one dimer)", "what_changes": "the site's atoms", "here": "at the two atoms of one dimer (bare Ge and bare Ge)"}, {"series": "dissociative adsorption, as the strain changes (reaction: GeH₄(g) → GeH₃* + H*; crystal: Ge; face: (001)-2×1; cover of the other sites: none; at the two atoms of one dimer (bare Ge and bare Ge))", "what_changes": "the strain", "here": "none"}, {"series": "dissociative adsorption, as the top layers change (reaction: GeH₄(g) → GeH₃* + H*; crystal: Ge; face: (001)-2×1; cover of the other sites: none; site: the two atoms of one dimer)", "what_changes": "the top layers", "here": "the crystal's own, at the two atoms of one dimer (bare Ge and bare Ge)"}], "method": {"slab": "The slab has 7 atomic layers, and was built at the bulk's r²SCAN+rVV10 lattice constants. Its lowest two layers are held, as is the underside's ending of H. The top's reconstruction and cover were chosen, and weren't tested against others. For this record DFT relaxed all but the 64 held atoms of the slab's 144 (Ge₁₁₂H₃₂), in a periodic cell of 16.00 by 16.00 Å at 90° (2.56 nm²) that is 25 Å high.", "dft": "Plane-wave PAW DFT in our DFT code, with a cutoff of 510 eV (around which the plane waves fade out), the single k-point (0.25, 0.25), Gaussian smearing of 0.02 eV and a dipole correction. Each gas is one molecule in a box, at the same cutoff. Structures were converged on r²SCAN+rVV10's own forces, to 0.03 eV/Å unless a doubt says otherwise, by our optimiser, in which a learned potential only chooses the next point. Each energy is then a single point with a search for lower electronic states, magnetic ones included. The values in HSE06-D3(BJ), rev-vdW-DF2 and RPBE are such single points on r²SCAN+rVV10's structures, and not those methods' own minima or saddles. RPBE has no dispersion term, so can put a state that dispersion binds, as it does a large adsorbed molecule, far too high.", "search": "Paths were searched with the potential PET-MAD (PET-MAD-S 1.6, learned from r²SCAN without spin), with D3(BJ) added. From 2 choices of reacting atoms it relaxed 200 poses with the bonds half made, tried to climb from 16 of them to saddles, and drove the bonds from 36 other starts, and found 11 paths, repeats included. Some of those tries were on this slab with its other bare atoms of group IV capped by H, since the potential can let them catch the fragments. A saddle from there was only a first guess on the bare slab. 2 of the lowest paths were then tried in DFT. The record gives one that runs downhill from the gas if there is one, and otherwise the lowest, preferring those without side reactions. Each saddle has a negative curvature in DFT, and was followed down on both sides. A lower path, or another reaction altogether, may exist. Any barrier between the gas and the path's start wasn't searched for in DFT.", "zero_point_terms": "They are harmonic, from the vibrations of 11 atoms at and around the reacting bonds, with all the others held. Each is for r²SCAN+rVV10's own states, and needn't suit a method whose value is between others.", "warnings": "The optimiser's points go through the program's interface for dynamics, which can warn of a trajectory's energy whenever the search jumps to an unrelated structure. A real change of electronic state at a given structure shows against its single point, and is then listed as a doubt."}, "known_errors": ["This sort of step missed our check against measurements. Against 3 measured activation energies of hydrides' and HCl's sticking on Si(001) and Ge(001), with zero-point terms added and the lowest of our mechanisms for each, r²SCAN+rVV10 was off by 0.33 eV on average (98% of their mean size), and too low in each. On the same structures the error was 0.26 eV (77%) in HSE06-D3(BJ), 0.21 eV (62%) in rev-vdW-DF2, 0.19 eV (57%) in RPBE. An apparent activation energy of sticking is only a rough measure of the saddle's energy from the gas.", "In 94 random steps of this kind, a second search with two to four times the tries found a path more than 0.1 eV lower, or one with no barrier, in 6, where barriers averaged 1.0 eV. Six slower ones hadn't ended, and neither search can find a mechanism that wasn't among its routes.", "On our structures, mostly of non-metals, VASP's single points repeated 133 of r²SCAN+rVV10's barriers to 0.008 eV on average (1% of their mean size), and 159 reaction energies to 0.012 eV (1%). A finer k-mesh moved such values by under 0.01 eV on average (under 1%), and by 0.17 eV at most.", "Energies are electronic ones, extrapolated to no smearing, with no zero-point, thermal or entropy terms and no spin–orbit coupling. They hold for this slab and coverage, and the slab's size wasn't varied for this case."], "reacting_bonds": {"site_and_mechanism": "GeH₃ goes to a surface Ge atom and H to the other", "bonds_to_form": ["Ge145–Ge12", "H146–Ge11"], "bonds_to_break": ["Ge145–H146"]}, "outcome": "One saddle was found on the path.", "values": [{"quantity": "barrier", "definition": "The energy of the saddle less that of the adsorbed complex. The path itself starts 0.04 eV above the latter, and no barrier between those two was calculated.", "eV": {"r²SCAN+rVV10": 0.62, "HSE06-D3(BJ)": 0.72, "rev-vdW-DF2": 0.67, "RPBE": 0.56}, "agreement": "The slab's 3 methods with dispersion span 0.10 eV, or 16% of r²SCAN+rVV10's value.", "zero_point_term_to_add_eV": {"r²SCAN+rVV10": -0.05}}, {"quantity": "saddle's energy from the gas", "definition": "The energy of the saddle less that of the reactants apart. It's negative where the saddle lies below the gas's level.", "eV": {"r²SCAN+rVV10": 0.22, "HSE06-D3(BJ)": 0.22, "rev-vdW-DF2": 0.36, "RPBE": 0.73}, "agreement": "The slab's 3 methods with dispersion agree on the sign, and span 0.14 eV, or 64% of r²SCAN+rVV10's value. RPBE, without dispersion, has the same sign as r²SCAN+rVV10.", "zero_point_term_to_add_eV": {"r²SCAN+rVV10": -0.03}}, {"quantity": "reverse barrier", "definition": "The energy of the saddle less that of the path's end.", "eV": {"r²SCAN+rVV10": 1.85, "HSE06-D3(BJ)": 1.91, "rev-vdW-DF2": 1.64, "RPBE": 1.67}, "agreement": "The slab's 3 methods with dispersion span 0.27 eV, or 15% of r²SCAN+rVV10's value.", "zero_point_term_to_add_eV": {"r²SCAN+rVV10": -0.06}}, {"quantity": "largest rise", "definition": "Each method's own largest rise from one state to a later one, between the reactants and the products, among the states that it calculated. In r²SCAN+rVV10 it's from the adsorbed complex to the saddle.", "eV": {"r²SCAN+rVV10": 0.62, "HSE06-D3(BJ)": 0.72, "rev-vdW-DF2": 0.67, "RPBE": 0.73}, "agreement": "The slab's 3 methods with dispersion span 0.10 eV, or 16% of r²SCAN+rVV10's value.", "zero_point_term_to_add_eV": {"r²SCAN+rVV10": -0.05}}, {"quantity": "adsorption energy", "definition": "The energy of the adsorbed complex less that of the reactants apart. It's negative where the gas binds, before it reacts. Only places near the reacting sites were searched.", "eV": {"r²SCAN+rVV10": -0.4, "HSE06-D3(BJ)": -0.5, "rev-vdW-DF2": -0.31, "RPBE": 0.17}, "agreement": "The slab's 3 methods with dispersion agree on the sign, and span 0.19 eV, or 48% of r²SCAN+rVV10's value. RPBE, without dispersion, has the opposite sign to r²SCAN+rVV10.", "zero_point_term_to_add_eV": {"r²SCAN+rVV10": 0.02}}, {"quantity": "reaction energy", "definition": "The energy of the path's end less that of the reactants apart. It's negative where the step releases energy. The product is the minimum in which this path ends, and may not be the lowest.", "eV": {"r²SCAN+rVV10": -1.64, "HSE06-D3(BJ)": -1.69, "rev-vdW-DF2": -1.27, "RPBE": -0.94}, "agreement": "The slab's 3 methods with dispersion agree on the sign, and span 0.42 eV, or 26% of r²SCAN+rVV10's value. RPBE, without dispersion, has the same sign as r²SCAN+rVV10.", "zero_point_term_to_add_eV": {"r²SCAN+rVV10": 0.03}}], "rate_constants": {"about": "log₁₀ of rates in s⁻¹ over one saddle at one site, by harmonic transition-state theory. Each takes its method's energies, and r²SCAN+rVV10's quantum vibrations of the atoms that the zero-point terms cover, with those under 50 cm⁻¹ raised to that. The spread is that of the methods with dispersion. It isn't the whole error, since tunnelling, other paths, anharmonic motion and the other atoms' entropy are left out. None is given where a barrier is too low for the theory, or from a molecule that the method binds by under 3kT. They haven't been checked against measurements, and aren't rates of growth or etching.", "tables": [{"of": "From the gas over the saddle. It's for a free site and an ideal gas at 1 Torr, and holds while adsorbed molecules mostly desorb again. None is given where they would mostly fill the site.", "rates": [{"celsius": 300, "log10_per_second": {"r²SCAN+rVV10": 0.9, "HSE06-D3(BJ)": 0.8, "rev-vdW-DF2": -0.4, "RPBE": -3.7}, "spread_in_decades": 1.3}, {"celsius": 400, "log10_per_second": {"r²SCAN+rVV10": 1.2, "HSE06-D3(BJ)": 1.2, "rev-vdW-DF2": 0.1, "RPBE": -2.7}, "spread_in_decades": 1.1}, {"celsius": 500, "log10_per_second": {"r²SCAN+rVV10": 1.5, "HSE06-D3(BJ)": 1.5, "rev-vdW-DF2": 0.5, "RPBE": -1.9}, "spread_in_decades": 1.0}]}, {"of": "From the adsorbed complex over the saddle. The molecule can desorb instead, so this doesn't rank gases by how readily they react.", "rates": [{"celsius": 300, "log10_per_second": {"r²SCAN+rVV10": 7.2, "HSE06-D3(BJ)": 6.4, "rev-vdW-DF2": 6.8, "RPBE": null}, "spread_in_decades": 0.8}, {"celsius": 400, "log10_per_second": {"r²SCAN+rVV10": 8.0, "HSE06-D3(BJ)": 7.3, "rev-vdW-DF2": 7.6, "RPBE": null}, "spread_in_decades": 0.7}, {"celsius": 500, "log10_per_second": {"r²SCAN+rVV10": 8.6, "HSE06-D3(BJ)": 7.9, "rev-vdW-DF2": 8.2, "RPBE": null}, "spread_in_decades": 0.7}]}, {"of": "Backwards from the path's end over the saddle.", "rates": [{"celsius": 300, "log10_per_second": {"r²SCAN+rVV10": -3.1, "HSE06-D3(BJ)": -3.6, "rev-vdW-DF2": -1.1, "RPBE": -1.4}, "spread_in_decades": 2.5}, {"celsius": 400, "log10_per_second": {"r²SCAN+rVV10": -0.7, "HSE06-D3(BJ)": -1.1, "rev-vdW-DF2": 0.9, "RPBE": 0.7}, "spread_in_decades": 2.0}, {"celsius": 500, "log10_per_second": {"r²SCAN+rVV10": 1.1, "HSE06-D3(BJ)": 0.7, "rev-vdW-DF2": 2.5, "RPBE": 2.3}, "spread_in_decades": 1.8}]}]}, "notes": ["HSE06-D3(BJ)'s values are less sure, since the program warned of the adsorbed complex (dispersion reference change)."], "states": {"about": "All of these are r²SCAN+rVV10's, unless a key names another method. An atom's number is its place in the cell, and a bonded neighbour is any atom within about 1.3 times the sum of the covalent radii, which at a saddle can be a mere contact. Energies count from the surface before the step, with any arriving gas far away. An imaginary wavenumber is from DFT's curvature along a direction that the optimiser's model gave, so its size is a lower limit. Stiff vibrations are the harmonic ones above 1300 cm⁻¹, of the atoms around the reacting bonds alone. Bader's charges are left out where their basins were doubtful, and on a slab with covalent bonds between like atoms, where their signs can mislead. Löwdin's are on another scale, and are too positive by the electrons that their orbitals miss, as their mean shows. A slab's gap and edges are those of the whole thin slab at its k-points, surface states and underside included, so they aren't the material's own. Those points omit Γ, so they can overstate even the slab's gap, and serve only to compare states. Where a molecule has no bound empty level, its LUMO is a state of its box. The dipole is the whole cell's, and is positive where its positive end is on top.", "in_order": [{"state": "the surface before the step", "is": "a minimum", "bonded_neighbours_Å": {"Ge11": "Ge27 2.44, Ge23 2.44, Ge12 2.53", "Ge12": "Ge24 2.53, Ge28 2.53, Ge11 2.53"}, "loewdin_charges_e": {"Ge11": 0.2, "Ge12": -0.09, "mean of all atoms": 0.03}, "gap_eV": {"r²SCAN+rVV10": 0.72, "HSE06-D3(BJ)": 1.07}, "band_edges_from_the_vacuum_eV": {"r²SCAN+rVV10": {"highest_filled": -5.14, "lowest_empty": -4.41}, "HSE06-D3(BJ)": {"highest_filled": -5.23, "lowest_empty": -4.15}}, "dipole_e_Å": -0.1}, {"state": "the arriving gas", "is": "a molecule of GeH₄", "lengths_Å": {"Ge145–H146": 1.52}, "stiff_vibrations_per_cm": [2165, 2175, 2176, 2176], "bonded_neighbours_Å": {"Ge145": "H146 1.52, H149 1.52, H148 1.52, H147 1.52", "H146": "Ge145 1.52"}, "loewdin_charges_e": {"Ge145": 0.39, "H146": -0.04, "mean of all atoms": 0.04}, "homo_lumo_gap_eV": {"r²SCAN+rVV10": 8.5, "HSE06-D3(BJ)": 8.66}}, {"state": "the adsorbed complex", "is": "a minimum off the path, the lowest that was found with the gas whole, which may lie at another site", "energy_eV": -0.4, "lengths_Å": {"Ge145–H146": 1.59, "H146–Ge11": 1.96, "Ge145–Ge11": 3.21}, "stiff_vibrations_per_cm": [1770, 2159, 2188, 2198], "bonded_neighbours_Å": {"Ge11": "H146 1.96, Ge23 2.46, Ge27 2.46, Ge12 2.57", "Ge145": "H147 1.52, H148 1.52, H149 1.52, H146 1.59", "H146": "Ge145 1.59, Ge11 1.96"}, "loewdin_charges_e": {"Ge11": 0.17, "Ge145": 0.47, "H146": -0.05, "mean of all atoms": 0.03}, "gap_eV": {"r²SCAN+rVV10": 0.74, "HSE06-D3(BJ)": 1.09}, "dipole_e_Å": 0.15}, {"state": "the path's start", "is": "a minimum", "energy_eV": -0.36, "lengths_Å": {"Ge145–Ge12": 3.91, "H146–Ge11": 1.95, "Ge145–H146": 1.58}}, {"state": "the saddle", "is": "a saddle", "energy_eV": 0.22, "lengths_Å": {"Ge145–Ge12": 2.88, "H146–Ge11": 1.69, "Ge145–H146": 1.83}, "angles_deg": {"H146–Ge145–Ge12": 72, "Ge145–H146–Ge11": 132}, "imaginary_wavenumber_per_cm": 302, "stiff_vibrations_per_cm": [1468, 2068, 2119, 2159], "bonded_neighbours_Å": {"Ge11": "H146 1.69, Ge23 2.46, Ge27 2.46, Ge12 2.52", "Ge12": "Ge28 2.49, Ge24 2.49, Ge11 2.52, Ge145 2.88", "Ge145": "H149 1.52, H147 1.52, H148 1.54, H146 1.83, Ge12 2.88", "H146": "Ge11 1.69, Ge145 1.83"}, "loewdin_charges_e": {"Ge11": 0.12, "Ge12": -0.11, "Ge145": 0.44, "H146": -0.05, "mean of all atoms": 0.03}, "gap_eV": {"r²SCAN+rVV10": 0.78, "HSE06-D3(BJ)": 1.12}, "dipole_e_Å": 0.08}, {"state": "the path's end", "is": "a minimum", "energy_eV": -1.64, "lengths_Å": {"Ge145–Ge12": 2.43, "H146–Ge11": 1.54, "Ge145–H146": 4.02}, "stiff_vibrations_per_cm": [2040, 2114, 2129, 2138], "bonded_neighbours_Å": {"Ge11": "H146 1.54, Ge23 2.46, Ge27 2.46, Ge12 2.50", "Ge12": "Ge145 2.43, Ge28 2.46, Ge24 2.46, Ge11 2.50", "Ge145": "H148 1.53, H149 1.53, H147 1.53, Ge12 2.43", "H146": "Ge11 1.54"}, "loewdin_charges_e": {"Ge11": 0.09, "Ge12": 0.02, "Ge145": 0.28, "H146": -0.02, "mean of all atoms": 0.03}, "gap_eV": {"r²SCAN+rVV10": 0.75, "HSE06-D3(BJ)": 1.1}, "dipole_e_Å": -0.06}]}, "structures": {"about": "Positions in Å of the reacting groups and the atoms that hold them, with the vacuum along +z. The slab is periodic in its plane, so two bonded atoms may be printed a cell apart. The minima and saddles are r²SCAN+rVV10's.", "the path's start": "Ge11 8.93 8.00 15.00; Ge12 11.38 8.00 15.76; Ge23 8.10 5.86 14.10; Ge24 11.90 6.14 14.13; Ge27 8.10 10.14 14.10; Ge28 11.90 9.86 14.13; Ge145 8.34 8.01 18.21; H146 7.94 8.01 16.68; H147 9.13 9.27 18.46; H148 7.00 8.00 18.94; H149 9.14 6.75 18.45", "the saddle": "Ge11 8.79 8.00 15.07; Ge12 11.27 8.00 15.55; Ge23 8.08 5.86 14.10; Ge24 11.92 6.08 14.10; Ge27 8.08 10.14 14.10; Ge28 11.92 9.92 14.10; Ge145 9.89 7.93 18.08; H146 8.64 8.00 16.75; H147 10.67 9.18 18.47; H148 8.60 7.94 18.92; H149 10.58 6.60 18.34", "the path's end": "Ge11 8.68 8.00 15.29; Ge12 11.18 8.00 15.35; Ge23 8.12 5.91 14.12; Ge24 11.90 6.03 14.05; Ge27 8.12 10.09 14.12; Ge28 11.89 9.97 14.06; Ge145 12.16 8.00 17.57; H146 8.23 8.00 16.76; H147 13.13 9.17 17.71; H148 11.07 8.12 18.62; H149 12.93 6.69 17.80"}, "run_times": ["relaxations with the learned potential PET-MAD and D3(BJ) (144 atoms): 27 s on 8 vCPUs (AMD EPYC).", "r²SCAN+rVV10 relaxation in our DFT code, with the learned potential PET-MAD choosing the steps, 5 runs (144 to 149 atoms): 69 to 469 s each on 16 vCPUs (AMD EPYC).", "r²SCAN+rVV10 single point in our DFT code, with a search for lower electronic states, 8 runs (144 to 149 atoms): 153 to 668 s each on 16 vCPUs (AMD EPYC, Intel Xeon).", "search for the step's paths with the learned potential PET-MAD and D3(BJ), 2 runs (149 to 163 atoms): 1,882 to 3,180 s each on 16 vCPUs (AMD EPYC, Intel Xeon).", "r²SCAN+rVV10 relaxation of a molecule in our DFT code, with the learned potential PET-MAD choosing the steps (5 atoms): 18 s on 8 vCPUs (AMD EPYC).", "r²SCAN+rVV10 single point of a molecule in our DFT code, with a search for lower electronic states (5 atoms): 19 s on 8 vCPUs (AMD EPYC).", "r²SCAN+rVV10 search for saddles and their ends in our DFT code, with the learned potential PET-MAD choosing the steps (149 atoms): 1,426 s on 16 vCPUs (AMD EPYC).", "rev-vdW-DF2 single point of a molecule in our DFT code, with a search for lower electronic states (5 atoms): 11 s on 8 vCPUs (AMD EPYC).", "RPBE single point of a molecule in our DFT code, with a search for lower electronic states (5 atoms): 6 s on 8 vCPUs (AMD EPYC).", "HSE06-D3(BJ) single point of a molecule in our DFT code, with a search for lower electronic states (5 atoms): 16 s on 8 vCPUs (AMD EPYC).", "rev-vdW-DF2 single point in our DFT code, with a search for lower electronic states (144 atoms): 121 s on 16 vCPUs (AMD EPYC).", "RPBE single point in our DFT code, with a search for lower electronic states (144 atoms): 123 s on 16 vCPUs (AMD EPYC).", "HSE06-D3(BJ) single point in our DFT code, with a search for lower electronic states (144 atoms): 33 s on one H200.", "rev-vdW-DF2 single points on 3 structures in our DFT code, with a search for lower electronic states (149 atoms): 591 s on 16 vCPUs (AMD EPYC).", "RPBE single points on 3 structures in our DFT code, with a search for lower electronic states (149 atoms): 625 s on 16 vCPUs (AMD EPYC).", "HSE06-D3(BJ) single points on 3 structures in our DFT code, with a search for lower electronic states (149 atoms): 98 s on one H200.", "r²SCAN+rVV10 force constants by finite differences in our DFT code, 4 runs (144 to 149 atoms): 751 to 2,179 s each on 16 vCPUs (AMD EPYC).", "r²SCAN+rVV10 force constants by finite differences in our DFT code (5 atoms): 53 s on 8 vCPUs (AMD EPYC)."]}